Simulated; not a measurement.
{"formula": "Fr2MnCl4", "space_group": "I4/mmm", "property": "refractive index and optical absorption", "method": {"name": "r²SCAN+U+rVV10 by independent particles, moved to HSE06's gap, without excitons, local fields, phonons or spin–orbit coupling", "program": "dft", "known_error": "We have no test on magnets, and in our tests on 54 other crystals with direct gaps over 1.2 eV, it missed the refractive index measured below the gap by 3% on average."}, "notes": ["In a magnet one shift for all transitions is crude, and those within an ion's own shell, which colour many such crystals, are missing.", "The onsets share the error of HSE06's gap. We have no test on such salts of divalent manganese, and in our tests on ten ionic halides without moments, to which it gave 4 to 6 eV, HSE06 was 1.1 to 2.6 eV narrower than the measured band gap.", "The remaining notes are on the crystal's structure and ground state.", "Nearly all the compounds of Fr from which the hull is built are copies of like elements' compounds, so a missing competing phase is likelier than usual.", "In our tests on five chlorides and bromides, the gap in r²SCAN with a U was up to 1.5 eV too narrow.", "r²SCAN+U+rVV10 can choose the wrong magnetic order, or give one to a crystal that really has none."], "values": {"refractive_index_at_long_wavelengths": 1.73, "electronic_permittivity": 2.99, "refractive_index_at_589_nm": 1.75, "birefringence_at_long_wavelengths": 0.0, "birefringence_at_589_nm": 0.001, "abbe_number": 42, "onset_of_direct_absorption_at_1_per_μm_eV": 5.59, "onset_above_band_gap_eV": 0.42, "onset_of_direct_absorption_at_10_per_μm_eV": 6.12, "direct_absorption_at_589_nm_per_μm": 0, "efficiency_of_an_ideal_solar_cell_0.5_μm_thick_by_direct_absorption_percent": 0.0}, "structure": {"cell": {"a": 5.149, "c": 17.108}, "sites": [["Fr", "4e", 0, 0, 0.3547], ["Mn", "2a", 0, 0, 0], ["Cl", "4c", 0, 0.5, 0], ["Cl", "4e", 0, 0, 0.1474]], "relaxed_in": "r²SCAN+U+rVV10 (U = 1.7 eV on Mn)", "starting_structure": "a guess, made by putting other elements into another crystal's structure, with its cell estimated from like compounds, by learned potentials and a fit to DFT's volumes"}, "ground_state": {"method": "r²SCAN+U+rVV10", "program": "dft", "energy_above_hull_meV_per_atom": 2, "magnetic_order": "antiferromagnetic"}, "notes_on_the_results": {"notes": ["Every transition is moved up by 0.75 eV, which makes the least direct gap 5.39 eV, as in HSE06. The band gap in HSE06 is 5.17 eV, and without phonons nothing is absorbed between the two.", "The transition across r²SCAN+U+rVV10's least direct gap is forbidden or nearly so: its Kane energy 2|p|²/m is under 0.01 eV. The first transition at that point whose mean Kane energy is 1 eV or more lies 0.73 eV higher.", "The polarisations' onsets lie close together: their spread, from where one reaches 1 per μm to where all do, is 0.01 eV.", "Up to 12 eV, the mean ε₂, smoothed by 0.1 eV, has peaks of 2.7 at 6.9 eV and 4.1 at 9.9 eV."]}, "run_times": {"this_property": ["HSE06 single point with band energies (14 atoms, 15 k-points, bands at 8 k-points, spin-polarised): 37 s on 32 vCPUs (Intel Xeon).", "r²SCAN+U+rVV10 single point with independent-particle optics, 2 runs (14 atoms, 90 k-points, spin-polarised): 45 s (1 k-point for the optics, 53 empty bands) and 20 min (89 empty bands, k·p interpolation between the k-points) on 16 vCPUs (Intel Xeon).", "Together these used 5.9 vCPU-hours."]}}